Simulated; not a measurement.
{"formula": "C10H8ClN3O2Zn", "space_group": "P-1", "property": "band gap", "method": {"name": "HSE06, without phonons or spin–orbit coupling, but for the values that name the coupling", "program": "dft", "known_error": ""}, "notes": ["HSE06's band edges were sought on its k-mesh, at points where the ground state's bands lie at or near their edges, and where its own levels pointed to a narrower gap. So a place that symmetry doesn't fix is usually taken from those bands, and is only rough.", "Coordinates of k are in the reciprocal axes of the conventional cell."], "structure": {"cell": {"a": 7.616, "b": 7.869, "c": 9.241, "alpha": 93.67, "beta": 107.18, "gamma": 100.36}, "sites": [["Zn", "2i", 0.1665, 0.0962, 0.1826], ["C", "2i", 0.1108, 0.7228, 0.9464], ["C", "2i", 0.1431, 0.295, 0.4815], ["C", "2i", 0.1665, 0.3216, 0.6366], ["C", "2i", 0.227, 0.1959, 0.727], ["C", "2i", 0.24, 0.0331, 0.5043], ["C", "2i", 0.2647, 0.0494, 0.6603], ["C", "2i", 0.2755, 0.885, 0.4238], ["C", "2i", 0.2862, 0.6987, 0.0687], ["C", "2i", 0.3335, 0.7329, 0.4708], ["C", "2i", 0.3387, 0.6426, 0.3394], ["O", "2i", 0.0228, 0.6038, 0.8441], ["O", "2i", 0.0727, 0.8759, 0.9568], ["N", "2i", 0.1791, 0.1544, 0.4161], ["N", "2i", 0.2477, 0.8859, 0.2738], ["N", "2i", 0.2855, 0.7376, 0.224], ["H", "2i", 0.0927, 0.3862, 0.4044], ["H", "2i", 0.135, 0.4365, 0.6861], ["H", "2i", 0.2449, 0.2119, 0.8484], ["H", "2i", 0.3024, 0.5646, 0.0557], ["H", "2i", 0.3132, 0.9487, 0.727], ["H", "2i", 0.3694, 0.6955, 0.5844], ["H", "2i", 0.3738, 0.5187, 0.317], ["H", "2i", 0.4068, 0.7845, 0.0521], ["Cl", "2i", 0.413, 0.2654, 0.1413]], "relaxed_in": "r²SCAN+rVV10", "starting_structure": "a measured one from the Crystallography Open Database"}, "values": {"band_gap_eV": 3.83, "gap_type": "indirect, but nearly direct", "valence_top_at": "zone-boundary point k = (0.5, 0, 0)", "conduction_bottom_at": "near k = (0.23, −0.04, 0.07)", "least_direct_gap_eV": 3.84, "least_direct_gap_at": "zone-boundary point k = (0.5, 0, 0)", "band_gap_with_spin_orbit_eV": 3.83}, "ground_state": {"method": "r²SCAN+rVV10", "program": "dft", "energy_above_hull_meV_per_atom": 219, "band_gap_eV": 3.04, "magnetic_order": "none"}, "notes_on_the_results": {"notes": ["At their nearest, the two edges' k-points lie 0.24 Å⁻¹ apart.", "Spin–orbit coupling doesn't change the gap in r²SCAN on this structure, and so is taken not to change HSE06's.", "The remaining notes are on the crystal's structure and ground state.", "Its volume ends 6% smaller than in the measured structure from which it began. The calculation leaves out thermal and zero-point expansion."]}, "run_times": {"this_property": ["HSE06 single point with band energies (50 atoms, 12 k-points, bands at 7 k-points): 28 s on 16 vCPUs (Intel Xeon).", "r²SCAN single point, 2 runs (50 atoms): 11 s (18 k-points) and 18 s (80 k-points) on 16 vCPUs (Intel Xeon).", "r²SCAN single point with band energies, 2 runs (50 atoms, 18 k-points): 17 s (bands at 31 k-points) and 34 s (bands at 107 k-points) on 16 vCPUs (Intel Xeon).", "r²SCAN+SOC single point with band energies (50 atoms, 18 k-points, with a search for the band edges over many further k-points): 31 s on 16 vCPUs (Intel Xeon).", "Together these used 37 vCPU-minutes.", "Of these, the runs added for a study of the band edges with spin–orbit coupling (methods run: r²SCAN, r²SCAN+SOC) used 30 vCPU-minutes.", "A calculation may also rest on runs that weren't added for it."]}}